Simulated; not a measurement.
{"series": "Capture at the levels of Sn_Hf–Ta_Hf in monoclinic HfO₂", "what_changes": "the charge", "about": "These values are gathered from the members' own records, and the series may have further members that aren't given here. A pair of members is compared in the methods that have both. The methods disagree on it if two put it in opposite orders, each by more than any stated margin, and it's otherwise too close to tell if one is within that margin. Signs are counted likewise. A percentage is null where the mean size is within the margin. Agreement between methods doesn't show that they're right.", "quantities": [{"quantity": "the level above the valence band, in eV", "methods_and_checks": ["DFT, in supercells of 120 to 224 sites, with the screened hybrid HSE06, r²SCAN with 1/ε∞ of exact exchange (DD-r²SCAN), the middle-range hybrid HISS and plain r²SCAN. Each has its own band edges and its own curves, along the line between the two charges' minima. A small v is a vacancy. HSE06's levels passed their lab check, missing 55 measured ones, mostly in Si, Ge and GaN, by 0.13 eV on average (10% of the gap), while HISS's and r²SCAN's failed it. HSE06's differences within a host missed by 0.14 eV, nearly their own mean size, its only three in oxides were about 0.4 eV too shallow, and no gate oxide or silicon nitride was checked."], "members": [{"member": "(+1/0)", "note": "0 is never the stable charge. Its own record has further notes.", "HSE06": 4.62, "DD-r²SCAN": 5.02, "HISS": 5.15, "r²SCAN": 3.77}, {"member": "(0/-1)", "note": "0 is never the stable charge.", "HSE06": 4.06, "DD-r²SCAN": 4.61, "HISS": 4.75, "r²SCAN": 3.39}, {"member": "(-1/-2)", "note": "Its own record has further notes.", "HSE06": 4.96, "DD-r²SCAN": 5.34, "HISS": 5.47, "r²SCAN": 4.23}, {"member": "(-2/-3)", "note": "Its own record has further notes. It's outside the gap in r²SCAN.", "HSE06": 5.58, "DD-r²SCAN": 5.99, "HISS": 6.25, "r²SCAN": 4.72}], "agreement": {"margin": 0.03, "all methods": {"on_each_member's_sign": {"agree": 4, "disagree": 0}, "on_each_pair's_order": {"agree": 6, "disagree": 0}}, "DD-r²SCAN against HSE06": {"on_each_member's_sign": {"agree": 4, "disagree": 0}, "on_each_pair's_order": {"agree": 6, "disagree": 0}, "mean_difference": 0.435, "mean_absolute_difference_as_percent_of_the_mean_size": 9.1, "mean_absolute_difference_in_changes_between_members_as_percent_of_their_mean_size": 10.6}, "HISS against HSE06": {"on_each_member's_sign": {"agree": 4, "disagree": 0}, "on_each_pair's_order": {"agree": 6, "disagree": 0}, "mean_difference": 0.6, "mean_absolute_difference_as_percent_of_the_mean_size": 12.5, "mean_absolute_difference_in_changes_between_members_as_percent_of_their_mean_size": 13.9}, "r²SCAN against HSE06": {"on_each_member's_sign": {"agree": 4, "disagree": 0}, "on_each_pair's_order": {"agree": 6, "disagree": 0}, "mean_difference": -0.777, "mean_absolute_difference_as_percent_of_the_mean_size": 16.2, "mean_absolute_difference_in_changes_between_members_as_percent_of_their_mean_size": 14.1}}}, {"quantity": "the mean of the two charges' relaxation energies, in eV", "methods_and_checks": ["DFT, in supercells of 120 to 224 sites, with the screened hybrid HSE06, r²SCAN with 1/ε∞ of exact exchange (DD-r²SCAN), the middle-range hybrid HISS and plain r²SCAN. Each has its own band edges and its own curves, along the line between the two charges' minima. A small v is a vacancy. These missed their lab check: 20 in HSE06, mostly in GaN, were too large by 0.17 eV on average (53% of their mean), as an offset and not a factor, though changes within a host were good to 28%."], "members": [{"member": "(+1/0)", "note": "0 is never the stable charge. Its own record has further notes.", "HSE06": 0.84, "DD-r²SCAN": 0.93, "HISS": 0.99, "r²SCAN": 0.92}, {"member": "(0/-1)", "note": "0 is never the stable charge.", "HSE06": 1.08, "DD-r²SCAN": 1.13, "HISS": 1.2, "r²SCAN": 1.04}, {"member": "(-1/-2)", "note": "Its own record has further notes. r²SCAN's rests on an extended curve.", "HSE06": 0.86, "DD-r²SCAN": 0.92, "HISS": 0.97, "r²SCAN": 0.74}, {"member": "(-2/-3)", "note": "Its own record has further notes. r²SCAN's rests on an extended curve.", "HSE06": 0.78, "DD-r²SCAN": 0.85, "HISS": 0.89, "r²SCAN": 0.68}], "agreement": {"margin": 0.03, "all methods": {"on_each_member's_sign": {"agree": 4, "disagree": 0}, "on_each_pair's_order": {"agree": 5, "disagree": 0}}, "DD-r²SCAN against HSE06": {"on_each_member's_sign": {"agree": 4, "disagree": 0}, "on_each_pair's_order": {"agree": 5, "disagree": 0}, "mean_difference": 0.0675, "mean_absolute_difference_as_percent_of_the_mean_size": 7.6, "mean_absolute_difference_in_changes_between_members_as_percent_of_their_mean_size": 14.1}, "HISS against HSE06": {"on_each_member's_sign": {"agree": 4, "disagree": 0}, "on_each_pair's_order": {"agree": 5, "disagree": 0}, "mean_difference": 0.122, "mean_absolute_difference_as_percent_of_the_mean_size": 13.8, "mean_absolute_difference_in_changes_between_members_as_percent_of_their_mean_size": 14.1}, "r²SCAN against HSE06": {"on_each_member's_sign": {"agree": 4, "disagree": 0}, "on_each_pair's_order": {"agree": 5, "disagree": 0}, "mean_difference": -0.045, "mean_absolute_difference_as_percent_of_the_mean_size": 9.6, "mean_absolute_difference_in_changes_between_members_as_percent_of_their_mean_size": 71.7}}}, {"quantity": "the classical barrier to capturing an electron, in eV, where the level is in the gap and the curves give one under 2.5", "methods_and_checks": ["DFT, in supercells of 120 to 224 sites, with the screened hybrid HSE06, r²SCAN with 1/ε∞ of exact exchange (DD-r²SCAN), the middle-range hybrid HISS and plain r²SCAN. Each has its own band edges and its own curves, along the line between the two charges' minima. A small v is a vacancy. These missed their lab check: half of 16 in HSE06 were 0.12 to 2.3 eV where the measured activation energy is under 0.09, so a high one doesn't show that the real capture is slow."], "members": [{"member": "(+1/0)", "note": "0 is never the stable charge. Its own record has further notes. HSE06's, DD-r²SCAN's, HISS's and r²SCAN's rest on an extended curve.", "HSE06": 0.04, "HISS": 0.06, "r²SCAN": 0.01}, {"member": "(0/-1)", "note": "0 is never the stable charge. r²SCAN's rests on an extended curve.", "r²SCAN": 0.0}, {"member": "(-1/-2)", "note": "Its own record has further notes. r²SCAN's rests on an extended curve.", "HSE06": 0.0, "DD-r²SCAN": 0.03, "HISS": 0.01, "r²SCAN": 0.05}, {"member": "(-2/-3)", "note": "Its own record has further notes.", "DD-r²SCAN": 0.02, "HISS": 0.09}]}, {"quantity": "the classical barrier to capturing a hole, in eV, where the level is in the gap and the curves give one under 2.5", "methods_and_checks": ["DFT, in supercells of 120 to 224 sites, with the screened hybrid HSE06, r²SCAN with 1/ε∞ of exact exchange (DD-r²SCAN), the middle-range hybrid HISS and plain r²SCAN. Each has its own band edges and its own curves, along the line between the two charges' minima. A small v is a vacancy. These missed their lab check: half of 16 in HSE06 were 0.12 to 2.3 eV where the measured activation energy is under 0.09, so a high one doesn't show that the real capture is slow."], "members": [{"member": "(+1/0)", "note": "0 is never the stable charge. Its own record has further notes. HSE06's is over 2.5."}, {"member": "(0/-1)", "note": "0 is never the stable charge."}, {"member": "(-1/-2)", "note": "Its own record has further notes. HSE06's is over 2.5."}, {"member": "(-2/-3)", "note": "Its own record has further notes. HSE06's is over 2.5."}]}]}